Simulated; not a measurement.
{"formula": "YGa2", "space_group": "P6/mmm", "property": "relaxed structure and ground state", "method": {"name": "LAK", "program": "VASP 6.6.1", "in_general": "The crystal is relaxed with density functional theory in VASP, a plane-wave PAW code, using LAK, a meta-GGA functional, with spin. DFT starts from a learned potential's guess (PET-MAD or PET-OMat) where that lies near the starting structure, and from the starting structure too where the guess goes far. A few collinear magnetic orders are tried wherever a moment survives, and the relaxation keeps the starting symmetry unless such an order lowers it. All this is at 0 K, for perfectly ordered crystals, without zero-point energy, spin–orbit coupling, a Hubbard U or long-range dispersion forces. VASP gives the energies, forces and stresses, and our own optimiser moves the atoms and the cell, with the stress corrected for the finite cutoff."}, "structure": {"cell": {"a": 4.235, "c": 4.168}, "sites": [["Y", "1a", 0, 0, 0], ["Ga", "2d", "1/3", "2/3", 0.5]], "relaxed_in": "LAK", "starting_structure": "a measured one from the Crystallography Open Database", "before_relaxation": {"space_group": "P6/mmm", "cell": {"a": 4.217, "c": 4.111}, "sites": [["Y", "1a", 0, 0, 0], ["Ga", "2d", "1/3", "2/3", 0.5]]}}, "values": {"volume_Å3_per_atom": 21.58, "density_g_per_cm3": 5.86, "formation_energy_eV_per_atom": -0.713, "band_gap_eV": 0.0, "magnetic_order": "none"}, "measured": ["Measured at an unlisted temperature: a = 4.217 Å and c = 4.111 Å (Yatsenko et al., Journal of the Less-Common Metals 64, 185, 1979; COD 1523117). The relaxed volume is 2.2% larger."], "notes_on_the_results": {"notes": ["Relaxed YGa₂: space group P6/mmm, 3 atoms in the primitive cell, 21.58 Å³ per atom, 5.86 g/cm³", "Neighbours: Y has 12 Ga at 3.21 Å. Ga has 3 Ga at 2.45 Å and 6 Y at 3.21 Å.", "Formation energy: −0.713 eV per atom, from hcp Y (space group P6_3/mmc, ferromagnetic in LAK, unlike the real metal) and α-Ga (space group Cmce).", "Magnetism: no moments. No lower state came from starting with parallel spins.", "Band gap (LAK): none, so it is a metal. The density of states at the Fermi level, averaged over about 0.1 eV, is 0.35 per eV per atom."]}, "run_times": {"this_calculation": ["VASP, LAK single point, 3 runs (3 atoms, light settings): from 35 s (5×5×5 k-mesh, spin-polarised) to 73 s (8×8×8 k-mesh, spin-polarised) on 4 vCPUs (Intel Xeon), summing to 2.5 min.", "The learned potential PET-OMat, finite-difference Hessian to precondition DFT's relaxation, 2 runs (3 atoms): 10 s each on 4 vCPUs (AMD EPYC).", "VASP, LAK relaxation (3 atoms, 392 k-points, 4 steps): 2.5 min on 4 vCPUs (Intel Xeon).", "VASP, LAK relaxation (3 atoms, 13×13×13 k-mesh, 4 steps): 6.6 min on 16 vCPUs (Intel Xeon).", "VASP, LAK single point with band energies (3 atoms, 810 k-points, bands at 162 k-points): 2.7 min on 4 vCPUs (Intel Xeon).", "Together these used 2.3 vCPU-hours."]}}